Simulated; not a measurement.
{"material": "amorphous Si₆₀P₃₀Al₁₀ oxide", "nominal_atomic_percent": {"Al": 3.23, "O": 67.74, "P": 9.68, "Si": 19.35}, "how_its_cells_were_made": "The learned potential PET-MAD-S 1.6 cooled 6 melts of about 99 atoms (starting temperature 4100 to 4500 K) at 89 to 99 K/ps, with its pressure corrected to DFT's, to 45% of their starting temperature, and then to 300 K in a few ps. VASP, in r²SCAN+rVV10 without spin, then relaxed each glass's atoms and volume at 0 K. Springs kept the hot anions from pairing. So fast a quench leaves more disorder than a real glass has, and the composition may really crystallise or unmix.", "cells": 6, "density": {"method": "The volume that VASP's r²SCAN+rVV10 gave after the learned potential's quench.", "known_error": "It was 4% from the measured density (root mean square) in 45 oxide glasses and dense films.", "g_per_cm3": 2.31}, "thermal_conductivity": {"method": "Calculated by the harmonic theory of Allen and Feldman, in r²SCAN+rVV10 without spin, by our plane-wave PAW DFT code. That relaxed each cell's atoms again at its volume, to 0.003 eV/Å, and found its force constants by perturbation theory, at 500 eV and Γ. They were interpolated to 4×4×4 wavevectors, with the long-ranged forces of the Born charges. A mode's diffusivity sums its couplings to the others by the heat flux, and we gave that sum's delta function a Gaussian's standard deviation of 1.5 to 1.6 meV, which is four spacings of the lower half of the modes. The modes have Bose–Einstein statistics, and the structure is frozen at every temperature. Anharmonicity, the long free paths of sound waves, any electrons' heat and a film's interfaces are left out.", "known_error": "It usually reads low, and it failed its check on films. For about 55 bulk oxide glasses at room temperature, it gave a median 0.8 of the measured value, and 0.65 to 1.1 for eight in ten. About a quarter of those were measured as diffusivities, which we multiplied by our own heat capacities. For 19 oxide and nitride films the median was 0.8 too, but that range was 0.5 to 1.6, and it predicted the changes between one laboratory's films no better than assuming none. In–Zn and In–Ga–Zn oxides read 0.45 to 0.75, and no oxide of Hf or Zr could be checked. Other temperatures are nearly unchecked, and the cold values can be much lower still, as Si₃N₄'s was at 100 K.", "numerical_tests": "In tests on three to fourteen oxide cells each, other k-points, a higher cutoff or HSE06 moved the value at 300 K by under 2%. Twice the atoms moved Al₂O₃'s by 2%, and SiO₂'s by −1 ± 8%. VASP's force constants, with our own sum, agreed within 3% in two cells.", "cautions": ["Some of these results are doubtful; see the notes after them."], "at_300_k_w_per_m_k": 0.851, "its_standard_error_over_the_cells": 0.01, "by_cell_at_300_k_w_per_m_k": {"1": 0.841, "2": 0.817, "3": 0.827, "4": 0.861, "5": 0.905, "6": 0.855}, "thermal_diffusivity_at_300_k_mm2_per_s": 0.501, "by_temperature_w_per_m_k": {"100 K": 0.438, "150 K": 0.597, "200 K": 0.708, "250 K": 0.789, "300 K": 0.851, "400 K": 0.937, "500 K": 0.991, "600 K": 1.03}, "notes_on_the_results": {"cautions": ["In cell 5, some interpolated modes away from Γ are imaginary, and are left out."]}}, "minimum_thermal_conductivity": {"method": "Cahill and Pohl's formula, for comparison, with the speeds of sound from Voigt's averages of VASP's r²SCAN+rVV10 elastic constants. For those a learned potential proposed how the ions follow a strain.", "known_error": "For about 75 oxides and nitrides, the value at 300 K was a median 1.0 times the measured one, and 0.7 to 1.6 for eight in ten. Such cells' Young's moduli average about a fifth under the measured ones, so the speeds are probably a tenth low.", "longitudinal_and_transverse_speeds_km_per_s": [5.38, 3.2], "at_300_k_w_per_m_k": 0.98, "at_high_temperature_w_per_m_k": 1.1}, "thermodynamics": {"method": "Our harmonic sums over the same r²SCAN+rVV10 modes of our DFT code, at constant volume.", "known_error": "They weren't checked against measurements. They leave out anharmonicity, expansion, the glass transition and the configurational entropy.", "heat_capacity_j_per_g_k": {"100 K": 0.27, "150 K": 0.418, "200 K": 0.542, "250 K": 0.647, "300 K": 0.735, "400 K": 0.87, "500 K": 0.964, "600 K": 1.03}, "vibrational_entropy_at_300_k_j_per_k_and_mole_of_atoms": 14.6, "zero_point_energy_mev_per_atom": 105.0}, "vibrations": {"method": "Our sums over the same harmonic r²SCAN+rVV10 modes and Allen–Feldman diffusivities of our DFT code, with the cells pooled. A participation ratio is 1 where all atoms share a mode's energy equally.", "known_error": "They weren't checked against measurements. In four cells of various glasses, VASP's wavenumbers agreed within about 5 cm⁻¹ (root mean square). So small a cell describes the lowest band poorly, and overstates a localised mode's participation ratio.", "columns": ["per cent of the modes", "their mean diffusivity in mm²/s", "per cent of the conductivity at 300 K", "their mean participation ratio at Γ", "per cent of the infrared intensity at Γ, by the Born charges of every cell"], "by_wavenumber_per_cm": {"0 to 100": [7.3, 0.89, 21.5, 0.48, 0.1], "100 to 200": [11.3, 0.725, 26.4, 0.49, 0.3], "200 to 300": [11.0, 0.575, 18.9, 0.47, 0.9], "300 to 400": [12.6, 0.417, 14.1, 0.46, 3.4], "400 to 500": [11.9, 0.293, 8.2, 0.44, 12.3], "500 to 600": [6.4, 0.272, 3.4, 0.39, 3.5], "600 to 700": [5.2, 0.348, 2.8, 0.38, 3.2], "700 to 800": [7.2, 0.25, 2.3, 0.29, 4.8], "800 to 900": [4.6, 0.125, 0.6, 0.18, 3.4], "900 to 1000": [2.1, 0.066, 0.1, 0.07, 9.6], "1000 to 1100": [7.2, 0.157, 0.6, 0.18, 32.5], "1100 to 1200": [7.5, 0.256, 0.8, 0.22, 18.2], "1200 to 1300": [3.8, 0.222, 0.3, 0.14, 4.9], "1300 to 1400": [2.0, 0.063, 0.0, 0.05, 2.9]}}, "dielectric_response": {"method": "Perturbation theory in r²SCAN+rVV10 by our DFT code, on a shifted 2×2×2 mesh, with the ions' part from the harmonic modes at Γ. One soft mode can dominate that part in a cell, so these are medians over every cell.", "known_error": "These weren't themselves checked against measurements. In 356 oxide cells both constants were a median 2% above those of a method in VASP, whose static constant erred by about 25% against measured oxides. That one was 1.6 to 1.8 times too high for five of nine films with much La or Zr, and only 0.4 to 0.6 of the four highest measured constants, those of Nb₂O₅, SrTa₂O₆, LaLuO₃ and a bismuth borate.", "electronic_dielectric_constant": 2.19, "static_dielectric_constant": 4.2, "mean_born_charges_e": {"Al": 2.77, "O": -1.56, "P": 3.44, "Si": 3.31}}, "run_times": ["r²SCAN+rVV10 relaxation, perturbation theory with a field and Allen–Feldman sums in our DFT code, 6 runs (96 to 102 atoms): 312 to 506 s each on 16 vCPUs (AMD EPYC, Intel Xeon)."]}